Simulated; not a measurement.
{"formula": "Ti5MnFe4", "space_group": "P4/mmm", "property": "plasma frequency and Fermi velocity", "method": {"name": "r²SCAN", "program": "The DFT code and BoltzTraP2 26.3.1", "known_error": "In our tests on 28 metals, its plasma frequencies missed the measured ones by 13% in the median and were mostly too high, most of all in the magnets Fe and FeSn, at 1.7 and 2.6 times the measured."}, "notes": ["BoltzTraP2 interpolated the bands from 2640 irreducible k-points. The sums over the Fermi surface are at 300 K, without spin–orbit coupling. The plasma frequency is Drude's, unscreened. All electrons are taken to have one mean free path λ, which isn't calculated. Correlations that make electrons heavier are left out.", "These are the figures of the magnetic order that is given, and can change much with that order.", "The remaining notes are on the crystal's structure and ground state.", "r²SCAN puts the magnetic metals Cr, Fe and Co too low in energy beside many of their compounds, so one that has been made can seem unstable, most of all where that element is among its competing phases.", "r²SCAN can give a metal moments that are too large, or that the real one lacks, and can choose the wrong order."], "caution": "The crystal's structure or ground state is in some doubt; see the notes after the results.", "values": {"plasma_frequency_eV": 3.77, "rms_fermi_velocity_1e5_m_per_s": 4.58, "resistivity_times_mean_free_path_1e-16_ohm_m2": 18.0, "lowest_plasma_frequency_eV": 3.21, "highest_plasma_frequency_eV": 4.02, "resistivity_times_mean_free_path_along_best_axis_1e-16_ohm_m2": 15.5, "resistivity_times_mean_free_path_along_worst_axis_1e-16_ohm_m2": 26.7, "spin_polarisation_of_current_percent": -3}, "structure": {"cell": {"a": 2.942, "c": 14.763}, "sites": [["Ti", "1a", 0, 0, 0], ["Ti", "2g", 0, 0, 0.1996], ["Ti", "2g", 0, 0, 0.3992], ["Mn", "1d", 0.5, 0.5, 0.5], ["Fe", "2h", 0.5, 0.5, 0.099], ["Fe", "2h", 0.5, 0.5, 0.297]], "relaxed_in": "r²SCAN", "starting_structure": "a calculated one from the Open Quantum Materials Database"}, "ground_state": {"method": "r²SCAN", "program": "dft", "energy_above_hull_meV_per_atom": 7, "magnetic_order": "ferromagnetic", "kind_of_order_is_decided_in_this_method": false}, "notes_on_the_results": {"notes": ["The plasma frequency is 4.02 eV in the ab plane and 3.21 along c, with a root mean square of 3.77.", "The resistivity times λ is 15.5 × 10⁻¹⁶ Ω m² in the ab plane and 26.7 along c, with a harmonic mean of 18.0.", "The mean plasma frequency is 2.62 eV for the majority spin and 2.71 eV for the minority spin, which add in squares. In these sums the two spins have 0.10 and 0.23 states per eV and atom, with root-mean-square velocities of 5.92 and 3.91 × 10⁵ m/s. With one relaxation time, the current's spin polarisation is 3%, in favour of the minority spin.", "The remaining notes are on the crystal's structure and ground state.", "The magnetic order is undecided, since the lowest states are too close to rank with confidence."]}, "run_times": {"this_property": ["r²SCAN single point with band energies, 14 runs (10 atoms, 676 k-points, spin-polarised): from 26 s (bands at 77 k-points) to 50 s (bands at 528 k-points) on 16 vCPUs (AMD EPYC), summing to 8.0 min.", "BoltzTraP2, band interpolation and Boltzmann transport, 5 runs (10 atoms): from 8 s (16 bands, 77 irreducible k-points) to 75 s (16 bands, 2,640 irreducible k-points) on 4 vCPUs (AMD EPYC), summing to 1.9 min.", "Together these used 2.3 vCPU-hours."]}}